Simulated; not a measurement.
{"formula": "KAg11V4O16", "space_group": "Pbca", "property": "relaxed structure and ground state", "method": {"name": "RPBE", "program": "dft", "in_general": "The crystal is relaxed with density functional theory in a plane-wave PAW code, using RPBE, a GGA functional, with spin. DFT starts from a learned potential's guess (PET-MAD or PET-OMat) where that lies near the starting structure, and from the starting structure too where the guess goes far. A few collinear magnetic orders are tried wherever a moment survives, and the relaxation keeps the starting symmetry unless such an order lowers it. All this is at 0 K, for perfectly ordered crystals, without zero-point energy, spin–orbit coupling, a Hubbard U or long-range dispersion forces."}, "values": {"volume_Å3_per_atom": 20.0, "density_g_per_cm3": 4.37, "formation_energy_eV_per_atom": -1.149, "band_gap_eV": 1.71, "least_direct_gap_eV": 1.71, "magnetic_order": "none"}, "structure": {"cell": {"a": 10.774, "b": 21.351, "c": 11.127}, "sites": [["K", "4a", 0, 0, 0], ["Ag", "4b", 0, 0, 0.5], ["Ag", "8c", 0.0199, 0.1305, 0.2399], ["Ag", "8c", 0.087, 0.6086, 0.844], ["Ag", "8c", 0.3273, 0.6568, 1.0219], ["Ag", "8c", 0.1682, 0.1119, 0.4684], ["Ag", "8c", 0.2474, 0.2721, 0.7861], ["V", "8c", -0.0215, 0.2701, 0.9516], ["V", "8c", 0.2431, -0.0255, 0.7271], ["O", "8c", 0.1143, 0.7215, 0.4768], ["O", "8c", 0.1039, -0.018, 0.655], ["O", "8c", 0.0283, 0.1696, 0.5533], ["O", "8c", 0.1085, 0.2272, 0.8976], ["O", "8c", 0.1042, 0.6956, 0.17], ["O", "8c", 0.1575, 0.076, 0.1396], ["O", "8c", 0.1845, 0.5461, 0.7341], ["O", "8c", 0.2073, -0.0548, 0.8688]], "relaxed_in": "RPBE", "starting_structure": "a measured one from the Crystallography Open Database", "before_relaxation": {"space_group": "Pbca", "cell": {"a": 10.545, "b": 16.533, "c": 10.629}, "sites": [["K", "4a", 0, 0, 0], ["Ag", "4b", 0, 0, 0.5], ["Ag", "8c", 0.0185, 0.133, 0.2771], ["Ag", "8c", 0.0263, 0.632, 0.7862], ["Ag", "8c", 0.2149, 0.6259, 0.9903], ["Ag", "8c", 0.2156, 0.1233, 0.4781], ["Ag", "8c", 0.2449, 0.2462, 0.7547], ["V", "8c", 0.0012, 0.2316, 0.9866], ["V", "8c", 0.2405, 0.001, 0.7363], ["O", "8c", 0.0813, 0.6674, 0.421], ["O", "8c", 0.0836, 0.0002, 0.6836], ["O", "8c", 0.0892, 0.2055, 0.5844], ["O", "8c", 0.104, 0.1804, 0.8909], ["O", "8c", 0.104, 0.7136, 0.1089], ["O", "8c", 0.185, 0.0844, 0.1836], ["O", "8c", 0.1846, 0.5846, 0.6779], ["O", "8c", 0.2436, 0.0029, 0.8977]]}}, "measured": ["The calculation began from the structure of COD 1509622 (Jansen and Kovalevskiy, Zeitschrift fuer Anorganische und Allgemeine Chemie, 2006, doi:10.1002/zaac.200500411)."], "notes_on_the_results": {"notes": ["Relaxed KAg₁₁V₄O₁₆: space group Pbca, 128 atoms in the primitive cell, 20.00 Å³ per atom, 4.37 g/cm³", "Neighbours: K has 6 O (2 at 2.82, 2 at 2.91 and 2 at 3.42 Å) [2 more O at 4.02 Å]. Ag1 has 2 O at 2.09 Å (180° apart) and 4 Ag (2 at 3.02 and 2 at 3.05 Å). Ag2 has 3 O (1 at 2.17, 1 at 2.19 and 1 at 2.99 Å, the nearest two 172° apart) and 2 Ag at 2.99 and 3.03 Å [AgO₃, flat, with angles of 93, 94 and 172°; 1 more O at 3.17 Å]. Ag3 and Ag4 have 2 O at 2.09 to 2.17 Å (156 to 174° apart) and 1 Ag at 2.99 to 3.05 Å [more O from 3.03 Å]. Ag5 has 2 O at 2.12 and 2.16 Å (174° apart) and 2 Ag at 3.02 and 3.03 Å. Ag6 has 3 O (2 at 2.17 and 1 at 2.60 Å, the nearest two 172° apart) [AgO₃, flat, with angles of 87, 93 and 172°]. V1 and V2 have 4 O at 1.65 to 1.81 Å [VO₄ tetrahedron, angles 105 to 114°]. O1 has 1 V at 1.65 Å and 1 Ag at 2.60 Å (V–O–Ag 135°). O2 has 1 V at 1.71 Å and 2 Ag at 2.09 and 2.99 Å. O3, O4 and O5 have 1 V at 1.78 to 1.80 Å and 2 Ag at 2.13 to 2.17 Å. O6 has 1 V at 1.81 Å, 2 Ag at 2.17 and 2.19 Å and 1 K at 2.82 Å. O7 has 1 V at 1.72 Å, 1 Ag at 2.09 Å (V–O–Ag 145°) and 1 K at 3.42 Å. O8 has 1 V at 1.74 Å, 1 Ag at 2.12 Å (V–O–Ag 123°) and 1 K at 2.91 Å. The shortest Ag–V distance is 3.20 Å, K–V 3.79 Å and K–Ag 3.84 Å.", "DFT ends in this structure both from the starting structure and from a learned potential's guess.", "Formation energy: −1.149 eV per atom, from bcc K (space group Im-3m), fcc Ag (space group Fm-3m), bcc V (space group Im-3m) and O₂ molecules.", "Magnetism: no moments survive from a start with parallel spins.", "Band gap (RPBE): 1.71 eV, direct, at Γ."]}, "run_times": {"this_calculation": ["The learned potential PET-OMat, first guess at the structure, which DFT may not use (128 atoms): 26 s on 4 vCPUs (AMD EPYC).", "RPBE single point, 3 runs (128 atoms): from 99 s (18 k-points) to 3.4 min (8 k-points, spin-polarised) on 16 vCPUs, summing to 7.0 min.", "RPBE relaxation, 4 runs (128 atoms): from 44 s (4 k-points, 2 steps) to 6.0 min (8 k-points, 17 steps) on 16 vCPUs, summing to 10 min.", "RPBE single point with band energies, 2 runs (128 atoms, 4 k-points): 69 s (bands at 9 k-points) and 3.0 min (bands at 24 k-points) on 16 vCPUs (Intel Xeon).", "Together these used 5.7 vCPU-hours."]}}